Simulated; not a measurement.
{"formula": "Rb2NiNp3O12", "space_group": "C2/m", "property": "relaxed structure and formation energy", "method": {"name": "r²SCAN+U (U = 2.4 eV on Ni and 1 eV on Np)", "program": "dft", "known_error": "On 18 oxides and halides of Np and Pu in our tests, each left out of the fit of its elements' energies, it missed measured formation enthalpies by 0.04 eV per atom on average, but, partly against estimated enthalpies, it put some halides 0.05 to 0.27 too low."}, "notes": ["A learned potential took the relaxation's first steps, and DFT finished it. No distortion of lower symmetry was looked for, except any that an order of spins or orbitals brings, so the crystal may be unstable against one.", "The values with spin–orbit coupling rest on a further run, with no atom moved and the spins started along c. All the others leave it out.", "The hull is built from a list of measured and predicted phases of these elements, in the same method. Most of those were relaxed by a learned potential and then loosely by DFT, which in a few left the potential's cell as it was.", "The energies of the metals with a U, and of O₂, F₂ and Cl₂, each have a shift that is fitted to measured formation enthalpies.", "A label such as Np1 counts that element's sites, in the structure's order.", "The formation energy is relative to bcc Rb, Ni's fitted energy, Np's fitted energy and O₂'s fitted energy.", "Our list of phases has no other structure of this formula, so none was compared.", "The moments on neptunium are the spins alone, without the orbital moment, which opposes the spin and is usually as large or larger. The real moments on neptunium, and their order, may be quite different, or they may vanish.", "Neptunium has no stable isotope, so this crystal is radioactive.", "The formation energy isn't corrected for spin–orbit coupling.", "In our tests on oxides, the gap in r²SCAN with a U missed measured ones by 0.5 eV on average, and was about as often too wide as too narrow.", "With spin–orbit coupling a gap in r²SCAN+U is usually too narrow, so it needn't be nearer the real one than the gap without.", "r²SCAN+U can choose the wrong magnetic order, or give one to a crystal that really has none.", "With a U, an order of the d orbitals can distort a crystal far more than it really does."], "caution": "Some of these results are doubtful; see the notes after them.", "structure": {"cell": {"a": 12.379, "b": 7.904, "c": 7.281, "beta": 120.27}, "sites": [["Rb", "4i", 0.3675, 0, 0.6163], ["Ni", "2a", 0, 0, 0], ["Np", "2c", 0, 0, 0.5], ["Np", "4e", 0.25, 0.25, 0], ["O", "4i", 0.0624, 0, 0.3151], ["O", "4i", 0.3213, 0, 0.0598], ["O", "8j", 0.1259, 0.1866, 0.0592], ["O", "8j", 0.1334, 0.1987, 0.6823]], "relaxed_in": "r²SCAN+U (U = 2.4 eV on Ni and 1 eV on Np)", "before_relaxation": {"source": "a calculated one from the Alexandria database", "space_group": "R-3m", "cell": {"a": 7.894, "c": 17.631}, "sites": [["Rb", "6c", 0, 0, 0.3739], ["Ni", "3a", 0, 0, 0], ["Np", "9d", 0.5, 0, 0.5], ["O", "18h", 0.1258, 0.8742, 0.9357], ["O", "18h", 0.1292, 0.8708, 0.1927]]}}, "values": {"formation_energy_eV_per_atom": -2.427, "energy_above_hull_meV_per_atom": 61, "band_gap_eV": 1.45, "gap_is_direct": false, "least_direct_gap_eV": 1.47, "density_g_per_cm3": 6.11, "volume_Å3_per_atom": 17.09, "magnetic_order": "ferromagnetic", "kind_of_order_is_decided_in_this_method": true, "net_moment_μB_per_formula_unit": 3.0, "band_gap_with_spin_orbit_eV": 1.0, "dimensions_of_bonding": 3, "is_polar": false, "nearest_neighbours_Å": {"Np–O": 1.86, "Ni–O": 2.02, "Rb–O": 3.22}, "neighbours": {"Rb": "9 O at 3.22 to 3.55 Å [3 more O at 3.80 to 3.89 Å]", "Ni": "6 O (2 at 2.02 and 4 at 2.03 Å) [NiO₆ octahedron, angles 87 to 93°]", "Np1": "6 O (2 at 1.86 and 4 at 2.18 Å, the nearest two 180° apart) [NpO₆ octahedron, uneven bonds]", "Np2": "6 O (2 at 1.86, 2 at 2.06 and 2 at 2.12 Å) [NpO₆ octahedron, uneven bonds]", "O1 and O3": "1 Np at 1.86 Å, 1 Ni at 2.02 to 2.03 Å and 1 Rb at 3.27 to 3.40 Å", "O2 and O4": "2 Np at 2.06 to 2.18 Å (136 to 138° apart) and 2 Rb at 3.22 to 3.55 Å"}, "shortest_distances_of_other_pairs_Å": {"Ni–Np": 3.64, "Np–Np": 3.92}, "lowest_mixture_of_other_formulas": [{"formula": "Rb2Np2O7", "space_group": "Imma", "share_of_atoms": 0.611, "formation_energy_eV_per_atom": -2.801, "structure_is_by_analogy": true}, {"formula": "NiNpO4", "space_group": "P2_1/c", "share_of_atoms": 0.333, "formation_energy_eV_per_atom": -2.33, "structure_is_from": "Alexandria"}, {"formula": "O2", "share_of_atoms": 0.056}], "energy_above_that_mixture_meV_per_atom": 61}, "notes_on_the_results": {"notes": ["The crystal's relaxation began in space group R-3m with 18 atoms in the primitive cell, and didn't keep that symmetry.", "Through its 6 O, Ni shares corners with 6 Np. Through its 6 O, each Np shares corners with 2 Ni and 4 Np (Np–O–Np 136 to 138°). That count leaves out Rb.", "Occupations of the d and f shells' natural orbitals, out of 1 for each spin, with U = 2.4 eV on Ni and 1 eV on Np: Ni, majority 0.99 × 3, 0.98 × 2 and minority 0.99 × 3, 0.14 × 2; Np2, majority 0.54, 0.34, 0.30, 0.24, 0.23, 0.18, 0.00 and minority 0.51, 0.34, 0.30, 0.24, 0.21, 0.18, 0.00; Np1, majority 1.00, 0.55, 0.27 × 2, 0.16 × 2, 0.09 and minority 0.45, 0.22, 0.20, 0.13 × 2, 0.08, 0.00. These 5f orbitals are found without spin–orbit coupling, which would mix them, so the real states are combinations of them.", "The electrons with a U may settle in several states, and this is the lowest that a search found in this cell. The orbitals with a U have less symmetry than the starting structure, and the atoms were free to follow.", "The band gap runs from the top of the valence bands at Γ in the minority spin to the bottom of the conduction bands at the zone-boundary point k = (0, 0, 0.5) in the other. The least direct gap within one spin lies at Γ. Here k is in the reciprocal axes of the conventional cell."]}, "run_times": {"relaxation_and_ground_state": ["The learned potential PET-OMat, first guess at the structure, which DFT may not use (18 atoms): 12 s on 4 vCPUs (AMD EPYC).", "r²SCAN+U single point, 13 runs (18 atoms): from 27 s (3×3×3 k-mesh, spin-polarised) to 3.8 min (36 k-points, spin-polarised) on 4 vCPUs (Intel Xeon), summing to 21 min.", "r²SCAN+U single point, 16 runs (spin-polarised): from 21 s (18 atoms, 48 k-points, light settings) to 7.1 min (36 atoms, 96 k-points) on 16 vCPUs (Intel Xeon), summing to 26 min.", "r²SCAN+U single point (72 atoms, 48 k-points, spin-polarised): 9.1 min on 32 vCPUs (Intel Xeon).", "r²SCAN+U search for the lowest filling of the orbitals, 3 runs (18 atoms, 2×2×2 k-mesh, spin-polarised, light settings): 2.1 to 7.6 min each on 4 vCPUs (Intel Xeon), summing to 16 min.", "r²SCAN+U relaxation, 2 runs (18 atoms, spin-polarised): 66 s (36 k-points, 2 steps) and 2.2 min (3×3×3 k-mesh, 8 steps) on 16 vCPUs (Intel Xeon).", "r²SCAN+U relaxation, unconverged (18 atoms, 36 k-points, spin-polarised, 30 steps): 10 min on 16 vCPUs (Intel Xeon).", "r²SCAN+U single point with band energies, 3 runs (18 atoms, spin-polarised): from 31 s (24 k-points, bands at 13 k-points) to 1.8 min (192 k-points, bands at 92 k-points) on 16 vCPUs (Intel Xeon), summing to 3.6 min.", "r²SCAN+U+SOC single point with band energies, 2 runs (18 atoms, 24 k-points): 2.5 min (bands at 13 k-points) and 12 min (with a search for the band edges over many further k-points) on 16 vCPUs (Intel Xeon).", "Together these used 22 vCPU-hours."]}}